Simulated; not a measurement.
{"formula": "CsK2NpCl6", "space_group": "P2_1/c", "property": "magnetic ground state among collinear orders", "method": {"name": "r²SCAN+U (U = 1 eV on Np)", "program": "dft", "known_error": "Our tests don't give its error for the magnetic order of a compound of Np or Pu, and it can choose the wrong order, or give one to a crystal that really has none."}, "notes": ["The moments are spins alone, and a site's is that within a sphere whose radius is about 0.4 of its atom's shortest bond.", "The values with spin–orbit coupling rest on a further run, with no atom moved and the spins started along c. All the others leave it out. A small change in an actinide's spin doesn't show that the coupling matters little.", "The moments on neptunium are the spins alone, without the orbital moment, which opposes the spin and is usually as large or larger. The real moments on neptunium, and their order, may be quite different, or they may vanish.", "With spin–orbit coupling a gap in r²SCAN+U is usually too narrow, so it needn't be nearer the real one than the gap without."], "caution": "Some of these results are doubtful; see the notes after them.", "values": {"magnetic_order": "ferromagnetic", "kind_of_order_is_decided_in_this_method": false, "net_moment_μB_per_formula_unit": 4.0, "magnetisation_T": 0.13, "site_moments_μB": {"Np": 3.7}, "with_spin_orbit": {"sizes_of_spin_moments_μB": {"Np": 3.58}, "net_spin_moment_μB_per_formula_unit": 3.88}, "without_it_on_the_same_k_points": {"sizes_of_spin_moments_μB": {"Np": 3.7}, "net_spin_moment_μB_per_formula_unit": 4.0}, "list_of_orders": [{"order": "spins opposed in all of the Np–Np pairs at 7.77 Å and all at 7.87 Å", "energy_meV_per_magnetic_atom": -1.1}, {"order": "spins opposed in all of the Np–Np pairs at 7.77 Å and none at 7.87 Å", "energy_meV_per_magnetic_atom": -1.1}, {"order": "spins opposed in all of the Np–Np pairs at 7.77 Å and half at 7.87 Å", "energy_meV_per_magnetic_atom": -1.1}, {"order": "spins opposed in none of the Np–Np pairs at 7.77 Å and half at 7.87 Å", "energy_meV_per_magnetic_atom": -1.1}, {"order": "parallel spins", "energy_meV_per_magnetic_atom": 0}]}, "structure": {"cell": {"a": 7.772, "b": 8.137, "c": 13.471, "beta": 122.86}, "sites": [["Cs", "2a", 0, 0, 0], ["K", "4e", 0.2926, 0.0872, 0.7745], ["Np", "2d", 0.5, 0, 0.5], ["Cl", "4e", 0.1325, 0.055, 0.2868], ["Cl", "4e", 0.3179, 0.6591, 0.1005], ["Cl", "4e", 0.4322, 0.1948, 0.0597]], "relaxed_in": "r²SCAN+U (U = 1 eV on Np)", "starting_structure": "a calculated one from the Alexandria database"}, "ground_state": {"method": "r²SCAN+U", "program": "dft", "energy_above_hull_meV_per_atom": 45}, "notes_on_the_results": {"notes": ["By their coarse meshes of k-points, the list's energies can be several meV off.", "The magnetic order is undecided, since the lowest states are too close to rank with confidence. One of them has opposed spins and no net moment, and the values are for another. The spins lie 7.8 Å or more apart and hardly couple, so they would be paramagnetic at all but the lowest temperatures.", "This is the lowest state found from six collinear starts. The list's distances and energies, per Np, are from rougher runs with fewer k-points, on the structure relaxed from parallel spins. With the full k-points, and relaxed only where that promised a gain, the best other state lies within 0.1 meV per Np of it. The list leaves out further states, from 0.0 up.", "The electrons with a U may settle in several states, and this is the lowest that a search found in this cell."]}}